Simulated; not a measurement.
{"series": "Exchange of hydroxide, oxide or water for H₂O₂, to give Ge(IV) with n × peroxide, at a net charge of 0", "what_changes": "the number of ligands, n", "about": "These values are gathered from the members' own records, and the series may have further members that aren't given here. A pair of members is compared in the methods that have both. The methods disagree on it if two put it in opposite orders, each by more than any stated margin, and it's otherwise too close to tell if one is within that margin. Signs are counted likewise. A percentage is null where the mean size is within the margin. Agreement between methods doesn't show that they're right.", "quantities": [{"quantity": "log₁₀ K of exchange, with 12 outer waters", "methods_and_checks": ["Single points in def2-TZVPD and SMD water, with any CCSD(T) in a local approximation (DLPNO) and near its basis limit, on B3LYP-D4's structures and vibrations of the lowest forms that a learned potential proposed, at 25 °C. Any CCSD(T) has ωB97M-V's outer waters. All methods share their arrangements, which scatter by about 6 kJ/mol a solute, so small differences between members may be chance. We found too few measured constants of this sort to check it. As a rough guide, this is the check of our binding constants. Against 553 binding constants that were measured, or follow from measured constants, ωB97M-V's values with 12 outer waters were 2.5 powers of ten off on average (50% of their mean size), with a mean error of +1.8."], "members": [{"member": "n = 1", "note": "[Ge(OH)₄] + H₂O₂ ⇌ [Ge(HO₂)(OH)₃(H₂O)].", "ωB97M-V": -1.7, "PBE0-D3(BJ)": -3.4, "r²SCAN-D4": -1.4, "CCSD(T)": -2.8}, {"member": "n = 2", "note": "[Ge(HO₂)(OH)₃(H₂O)] + H₂O₂ ⇌ [Ge(HO₂)₂(OH)₂(H₂O)] + H₂O.", "ωB97M-V": -2.6, "PBE0-D3(BJ)": -3.2, "r²SCAN-D4": -3.2, "CCSD(T)": -2.9}], "agreement": {"margin": 0.5, "all methods": {"on_each_member's_sign": {"agree": 2, "disagree": 0}, "on_each_pair's_order": {"agree": 0, "disagree": 0, "too_close_to_tell": 1}}, "PBE0-D3(BJ) against ωB97M-V": {"on_each_member's_sign": {"agree": 2, "disagree": 0}, "on_each_pair's_order": {"agree": 0, "disagree": 0, "too_close_to_tell": 1}, "mean_difference": -1.15, "mean_absolute_difference_as_percent_of_the_mean_size": 53.5, "mean_absolute_difference_in_changes_between_members_as_percent_of_their_mean_size": 122.2}, "r²SCAN-D4 against ωB97M-V": {"on_each_member's_sign": {"agree": 2, "disagree": 0}, "on_each_pair's_order": {"agree": 1, "disagree": 0}, "mean_difference": -0.15, "mean_absolute_difference_as_percent_of_the_mean_size": 20.9, "mean_absolute_difference_in_changes_between_members_as_percent_of_their_mean_size": 100.0}, "CCSD(T) against ωB97M-V": {"on_each_member's_sign": {"agree": 2, "disagree": 0}, "on_each_pair's_order": {"agree": 0, "disagree": 0, "too_close_to_tell": 1}, "mean_difference": -0.7, "mean_absolute_difference_as_percent_of_the_mean_size": 32.6, "mean_absolute_difference_in_changes_between_members_as_percent_of_their_mean_size": 88.9}}}, {"quantity": "log₁₀ K of exchange, with no outer waters", "methods_and_checks": ["Single points in def2-TZVPD and SMD water, with any CCSD(T) in a local approximation (DLPNO) and near its basis limit, on B3LYP-D4's structures and vibrations of the lowest forms that a learned potential proposed, at 25 °C. Each species' form was chosen by ωB97M-V, allowing for outer waters, and so needn't be its lowest without them, or in another method. We found too few measured constants of this sort to check it. As a rough guide, this is the check of our binding constants. Against 553 binding constants that were measured, or follow from measured constants, ωB97M-V's values with no outer waters were 9.3 powers of ten off on average (185% of their mean size), with a mean error of +9.3."], "members": [{"member": "n = 1", "note": "[Ge(OH)₄] + H₂O₂ ⇌ [Ge(HO₂)(OH)₃(H₂O)].", "ωB97M-V": -6.1, "PBE0-D3(BJ)": -7.1, "r²SCAN-D4": -5.3, "LC-ωPBE-D3(BJ)": -7.4, "CCSD(T)": -7.2}, {"member": "n = 2", "note": "[Ge(HO₂)(OH)₃(H₂O)] + H₂O₂ ⇌ [Ge(HO₂)₂(OH)₂(H₂O)] + H₂O.", "ωB97M-V": -3.3, "PBE0-D3(BJ)": -2.8, "r²SCAN-D4": -1.9, "LC-ωPBE-D3(BJ)": -3.5, "CCSD(T)": -3.5}], "agreement": {"margin": 0.5, "all methods": {"on_each_member's_sign": {"agree": 2, "disagree": 0}, "on_each_pair's_order": {"agree": 1, "disagree": 0}}, "PBE0-D3(BJ) against ωB97M-V": {"on_each_member's_sign": {"agree": 2, "disagree": 0}, "on_each_pair's_order": {"agree": 1, "disagree": 0}, "mean_difference": -0.25, "mean_absolute_difference_as_percent_of_the_mean_size": 16.0, "mean_absolute_difference_in_changes_between_members_as_percent_of_their_mean_size": 53.6}, "r²SCAN-D4 against ωB97M-V": {"on_each_member's_sign": {"agree": 2, "disagree": 0}, "on_each_pair's_order": {"agree": 1, "disagree": 0}, "mean_difference": 1.1, "mean_absolute_difference_as_percent_of_the_mean_size": 23.4, "mean_absolute_difference_in_changes_between_members_as_percent_of_their_mean_size": 21.4}, "LC-ωPBE-D3(BJ) against ωB97M-V": {"on_each_member's_sign": {"agree": 2, "disagree": 0}, "on_each_pair's_order": {"agree": 1, "disagree": 0}, "mean_difference": -0.75, "mean_absolute_difference_as_percent_of_the_mean_size": 16.0, "mean_absolute_difference_in_changes_between_members_as_percent_of_their_mean_size": 39.3}, "CCSD(T) against ωB97M-V": {"on_each_member's_sign": {"agree": 2, "disagree": 0}, "on_each_pair's_order": {"agree": 1, "disagree": 0}, "mean_difference": -0.65, "mean_absolute_difference_as_percent_of_the_mean_size": 13.8, "mean_absolute_difference_in_changes_between_members_as_percent_of_their_mean_size": 32.1}}}, {"quantity": "the product's shortest bond from the centre to that ligand, in Å", "methods_and_checks": ["B3LYP-D4 in C-PCM water, with no outer waters. Each species' form was chosen by ωB97M-V, allowing for outer waters, and so needn't be its lowest without them, or in another method."], "members": [{"member": "n = 1", "note": "In [Ge(HO₂)(OH)₃(H₂O)].", "B3LYP-D4": 1.856}, {"member": "n = 2", "note": "In [Ge(HO₂)₂(OH)₂(H₂O)].", "B3LYP-D4": 1.849}]}]}